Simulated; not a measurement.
{"material": "F-43m ZnTe(110) on Pnma GeSe(001)", "family": "junctions of semiconductors and insulators", "design": {"substrate": "GeSe", "film": "ZnTe", "fit": 1}, "method": "One abrupt interface between two stoichiometric slabs in vacuum, at 0 K, with the film strained to the substrate. Indices are on the axes of each space group's standard setting. Each crystal was relaxed beforehand in r²SCAN+rVV10 in VASP. The learned potential PET-MAD ranked its faces and endings, and with D3 chose the arrangement, and but for magnetic metals and some other magnets set the film's thinning and inner displacements and each slab's far face, which DFT holds as they are. r²SCAN+rVV10 in our DFT code (PAW, 480 eV, dipole correction) relaxed up to 6 Å on each side of the interface, and the same atoms of each slab alone, for up to three pairs of endings. The values are those of the pair with the highest work of separation less the cost of its two cuts, which is the potential's less what the bare slabs gain in DFT. Band edges are those of the unstrained bulk crystals in HSE06, plus any spin–orbit shift from r²SCAN in VASP, lined up by the atoms' potentials in each slab's middle, and followed to the interface along any field there.", "check_against_measurements": {"summary": "The valence offsets were compared with published measurements on 103 pairs, whatever face was measured, and the conduction offsets on 40, many of them derived from measured gaps. They were 0.91 and 0.93 eV off (root mean square). Half of the valence offsets were within 0.38 eV, but 19 missed by over 1 eV, and the worst by 3.9 eV. Sorted afterwards, those with a face that is said to be made neutral by a partly filled plane, or with a warning of a field, did no better than predicting no change, and those with a gap of over 6 eV were about 1.2 eV off. The work and the dipole are unchecked. About a fifth of the library was added after this comparison: most of its magnets, ordered alloys and semimetals, every crystal of over 24 atoms, and those with Pr, Nd or a noble gas.", "properties": {"valence offset": {"bar": "missed, with a mean error in a change of 0.92 eV, against a bar of 0.35 and 1.76 for predicting no change", "least_change_taken_as_resolved": "0.95 eV"}, "conduction offset": {"bar": "missed, with a mean error in a change of 0.70 eV, against a bar of 0.35 and 1.42 for predicting no change", "least_change_taken_as_resolved": "0.95 eV"}}}, "known_limit": "Our DFT code often warns that a k-mesh, which is shifted off Γ, lacks the crystal's symmetry. For 107 bulk crystals with that warning, the HSE06 gaps were within 0.1 eV of VASP's. Its effect on the slabs is untested.", "warnings": ["Nothing tests how far the two crystals would react in time, or whether this interface could be grown. Other faces, endings or oxygen contents can give very different values."], "caution": "Some of these results are doubtful; see the notes after them.", "substrate": {"formula": "GeSe", "space_group": "Pnma", "lattice_lengths_A": [10.904, 3.785, 4.571], "face": "(001)", "cells_in_the_ending": 1, "outer_planes_before_relaxing": "Ge, Se₂ at 1.8 Å, Ge at 2.3 Å", "on_the_relaxed_bare_face": "each element's outermost atom lies at a depth of 0.0 Å for Ge and 1.3 Å for Se", "hse06_gap_eV": 1.33, "r2scan_rvv10_gap_without_spin_orbit_coupling_eV": 1.04, "spin_orbit_coupling_included": true, "bare_ionisation_energy_eV": 4.86, "bare_electron_affinity_eV": 3.53}, "film": {"formula": "ZnTe", "space_group": "F-43m", "lattice_lengths_A": [6.085, 6.085, 6.085], "face": "(110)", "cells_in_the_ending": 1, "outer_planes_before_relaxing": "ZnTe, ZnTe at 2.2 Å", "on_the_relaxed_bare_face": "each element's outermost atom lies at a depth of 0.0 Å for Te and 0.7 Å for Zn", "note": "The lattice lengths are the unstrained crystal's, and the bare levels the strained film's.", "hse06_gap_eV": 2.03, "r2scan_rvv10_gap_without_spin_orbit_coupling_eV": 1.83, "spin_orbit_coupling_included": true, "bare_ionisation_energy_eV": 5.38, "bare_electron_affinity_eV": 3.35}, "fit": "3 cells of ZnTe(110) on 2 of GeSe(001), with [1-1-2] along [010], in 82.6 Å² and 134 atoms; the film is strained by +3.5% and +1.6% in the plane and −1.4% along its normal", "values": {"valence_offset_eV": -0.44, "conduction_offset_eV": 0.26, "work_of_separation_J_per_m2": 0.27, "shortest_distance_across_A": 2.48, "interface_dipole_eV": 0.08, "alignment": "straddling (type I), with the lower conduction edge in GeSe and the higher valence edge in GeSe"}, "standard_errors": {}, "definitions": {"valence_offset_eV": "The film's valence edge less the substrate's.", "conduction_offset_eV": "The film's conduction edge less the substrate's.", "work_of_separation_J_per_m2": "The energy to part the interface into two relaxed slabs, with the film still strained.", "shortest_distance_across_A": "The shortest distance between an atom of the substrate and one of the film.", "interface_dipole_eV": "How far joining raises the film's levels against the substrate's, from where a common vacuum level puts them."}, "search": ["the learned potential PET-MAD, with D3's dispersion, relaxed 32 placings, and has a work of separation of 0.28 J/m² for this one", "GeSe ends, before relaxing and in one cell of its face, in Ge, Se₂ at 1.8 Å, Ge at 2.3 Å", "ZnTe ends, before relaxing and in one cell of its face, in ZnTe, ZnTe at 2.2 Å"], "other_endings": [], "bonding": "shortest distance across 2.48 Å (Zn–Ge, the film's atom first); contacts within 1.17 times their covalent radii and 0.7 Å of both atoms' shortest: Zn–Ge 1.2 per nm² at 2.48 Å, Te–Ge 1.2 per nm² at 2.95 Å", "structure": {"cell_A": [[7.571, 0.0, 0.0], [0.0, 10.904, 0.0], [0.0, 0.0, 56.0]], "symbols": "Ge Se Se Ge Ge Se Se Ge Ge Se Se Ge Ge Se Se Ge Ge Se Se Ge Ge Se Se Ge Ge Se Se Ge Ge Se Se Ge Ge Se Se Ge Ge Se Se Ge Ge Se Se Ge Ge Se Se Ge Ge Se Se Ge Ge Se Se Ge Ge Se Se Ge Ge Se Se Ge Ge Se Se Ge Ge Se Se Ge Ge Se Se Ge Ge Se Se Ge Zn Te Zn Te Zn Te Zn Te Zn Te Zn Te Zn Te Zn Te Zn Te Zn Te Zn Te Zn Te Zn Te Zn Te Zn Te Zn Te Zn Te Zn Te Zn Te Zn Te Zn Te Zn Te Zn Te Zn Te Zn Te Zn Te Zn Te", "substrate_atoms": 80, "positions_from_the_learned_potential_A": [[2.84, 0.51, 6.86], [0.95, 1.53, 8.22], [2.84, 9.2, 8.14], [0.94, 4.1, 8.68], [0.94, 9.58, 9.82], [2.84, 3.81, 10.35], [0.95, 7.09, 10.43], [2.84, 1.29, 11.01], [2.84, 6.82, 12.13], [0.95, 1.61, 12.69], [2.84, 9.29, 12.79], [0.95, 4.11, 13.27], [0.95, 9.56, 14.5], [2.84, 3.84, 14.98], [0.95, 7.06, 15.08], [2.84, 1.34, 15.56], [2.84, 6.8, 16.78], [0.95, 1.61, 17.26], [2.84, 9.29, 17.37], [0.95, 4.11, 17.85], [0.95, 9.56, 19.07], [2.84, 3.84, 19.55], [0.95, 7.06, 19.65], [2.84, 1.34, 20.13], [2.84, 6.8, 21.35], [0.95, 1.61, 21.83], [2.84, 9.29, 21.94], [0.95, 4.11, 22.42], [0.95, 9.56, 23.64], [2.84, 3.84, 24.12], [0.94, 7.07, 24.24], [2.86, 1.35, 24.77], [2.87, 6.75, 25.87], [0.97, 1.57, 26.47], [2.85, 9.26, 26.59], [1.0, 4.04, 27.05], [0.88, 9.5, 28.23], [2.88, 3.69, 28.78], [0.96, 6.97, 28.37], [2.85, 5.85, 30.14], [6.62, 0.51, 6.86], [4.73, 1.53, 8.22], [6.62, 9.2, 8.14], [4.73, 4.1, 8.68], [4.73, 9.58, 9.82], [6.62, 3.81, 10.35], [4.73, 7.09, 10.43], [6.62, 1.29, 11.01], [6.63, 6.82, 12.13], [4.73, 1.61, 12.69], [6.62, 9.29, 12.79], [4.73, 4.11, 13.27], [4.73, 9.56, 14.5], [6.62, 3.84, 14.98], [4.73, 7.06, 15.08], [6.62, 1.34, 15.56], [6.62, 6.8, 16.78], [4.73, 1.61, 17.26], [6.62, 9.29, 17.37], [4.73, 4.11, 17.85], [4.73, 9.56, 19.07], [6.62, 3.84, 19.55], [4.73, 7.06, 19.65], [6.62, 1.34, 20.13], [6.62, 6.8, 21.35], [4.73, 1.61, 21.83], [6.62, 9.29, 21.94], [4.73, 4.11, 22.42], [4.73, 9.56, 23.64], [6.62, 3.84, 24.12], [4.73, 7.08, 24.15], [6.63, 1.35, 24.77], [6.62, 6.78, 25.91], [4.74, 1.63, 26.48], [6.55, 9.29, 26.54], [4.73, 4.13, 27.08], [4.72, 9.53, 28.28], [6.65, 3.67, 28.73], [4.75, 6.94, 28.84], [6.82, 5.93, 29.74], [4.2, 2.45, 48.44], [1.97, 1.32, 49.14], [0.8, 2.17, 46.94], [5.87, 1.22, 46.87], [2.05, 9.44, 44.74], [2.07, 1.23, 44.78], [0.8, 2.17, 42.65], [5.87, 1.22, 42.65], [4.58, 2.17, 40.53], [2.08, 1.22, 40.53], [0.8, 2.17, 38.41], [5.87, 1.22, 38.4], [4.57, 2.18, 36.32], [2.06, 1.24, 36.25], [0.83, 2.18, 34.05], [5.91, 1.19, 34.23], [4.2, 2.25, 32.62], [1.97, 1.27, 31.83], [6.73, 6.09, 48.44], [4.49, 4.95, 49.14], [3.32, 5.8, 46.94], [0.82, 4.86, 46.87], [4.57, 2.17, 44.74], [4.59, 4.86, 44.78], [3.32, 5.8, 42.65], [0.82, 4.86, 42.65], [7.11, 5.8, 40.53], [4.61, 4.86, 40.53], [3.32, 5.8, 38.41], [0.82, 4.86, 38.4], [7.11, 5.79, 36.28], [4.61, 4.86, 36.32], [3.29, 5.8, 34.23], [0.8, 4.88, 34.11], [7.01, 6.08, 32.21], [4.63, 4.77, 32.23], [1.68, 9.72, 48.44], [7.01, 8.59, 49.14], [5.85, 9.44, 46.94], [3.35, 8.49, 46.87], [7.1, 5.81, 44.74], [7.12, 8.5, 44.78], [5.84, 9.43, 42.65], [3.34, 8.49, 42.65], [2.06, 9.43, 40.53], [7.13, 8.49, 40.53], [5.84, 9.43, 38.41], [3.34, 8.49, 38.4], [2.06, 9.45, 36.3], [7.13, 8.48, 36.29], [5.85, 9.42, 34.17], [3.35, 8.48, 34.17], [1.69, 9.72, 32.59], [7.0, 8.71, 31.93]], "relaxed_positions_A": [[2.84, 0.51, 6.86], [0.95, 1.53, 8.22], [2.84, 9.2, 8.14], [0.94, 4.1, 8.68], [0.94, 9.58, 9.82], [2.84, 3.81, 10.35], [0.95, 7.09, 10.43], [2.84, 1.29, 11.01], [2.84, 6.82, 12.13], [0.95, 1.61, 12.69], [2.84, 9.29, 12.79], [0.95, 4.11, 13.27], [0.95, 9.56, 14.5], [2.84, 3.84, 14.98], [0.95, 7.06, 15.08], [2.84, 1.34, 15.56], [2.84, 6.8, 16.78], [0.95, 1.61, 17.26], [2.84, 9.29, 17.37], [0.95, 4.11, 17.85], [0.95, 9.56, 19.07], [2.84, 3.84, 19.55], [0.95, 7.06, 19.65], [2.84, 1.34, 20.13], [2.84, 6.8, 21.35], [0.95, 1.61, 21.83], [2.84, 9.29, 21.94], [0.95, 4.11, 22.42], [0.95, 9.56, 23.64], [2.84, 3.84, 24.12], [0.94, 7.07, 24.25], [2.86, 1.35, 24.77], [2.87, 6.73, 25.88], [0.97, 1.58, 26.49], [2.86, 9.27, 26.57], [1.02, 4.06, 27.05], [0.9, 9.48, 28.23], [2.89, 3.69, 28.8], [0.99, 6.95, 28.34], [2.81, 5.86, 30.15], [6.62, 0.51, 6.86], [4.73, 1.53, 8.22], [6.62, 9.2, 8.14], [4.73, 4.1, 8.68], [4.73, 9.58, 9.82], [6.62, 3.81, 10.35], [4.73, 7.09, 10.43], [6.62, 1.29, 11.01], [6.63, 6.82, 12.13], [4.73, 1.61, 12.69], [6.62, 9.29, 12.79], [4.73, 4.11, 13.27], [4.73, 9.56, 14.5], [6.62, 3.84, 14.98], [4.73, 7.06, 15.08], [6.62, 1.34, 15.56], [6.62, 6.8, 16.78], [4.73, 1.61, 17.26], [6.62, 9.29, 17.37], [4.73, 4.11, 17.85], [4.73, 9.56, 19.07], [6.62, 3.84, 19.55], [4.73, 7.06, 19.65], [6.62, 1.34, 20.13], [6.62, 6.8, 21.35], [4.73, 1.61, 21.83], [6.62, 9.29, 21.94], [4.73, 4.11, 22.42], [4.73, 9.56, 23.64], [6.62, 3.84, 24.12], [4.74, 7.08, 24.17], [6.63, 1.36, 24.78], [6.61, 6.76, 25.92], [4.74, 1.64, 26.5], [6.56, 9.3, 26.53], [4.74, 4.13, 27.06], [4.72, 9.52, 28.28], [6.66, 3.67, 28.73], [4.76, 6.9, 28.83], [6.85, 5.91, 29.74], [4.19, 2.46, 48.44], [1.95, 1.33, 49.14], [0.79, 2.18, 46.94], [5.86, 1.23, 46.87], [2.04, 9.45, 44.74], [2.06, 1.24, 44.77], [0.78, 2.18, 42.65], [5.85, 1.23, 42.64], [4.57, 2.18, 40.52], [2.07, 1.23, 40.52], [0.78, 2.18, 38.4], [5.85, 1.23, 38.4], [4.56, 2.19, 36.31], [2.05, 1.25, 36.25], [0.82, 2.18, 34.05], [5.89, 1.2, 34.23], [4.19, 2.25, 32.61], [1.95, 1.29, 31.83], [6.71, 6.1, 48.44], [4.48, 4.96, 49.14], [3.31, 5.81, 46.94], [0.81, 4.87, 46.87], [4.56, 2.18, 44.74], [4.58, 4.88, 44.77], [3.31, 5.81, 42.65], [0.81, 4.87, 42.64], [7.09, 5.81, 40.52], [4.59, 4.87, 40.52], [3.31, 5.81, 38.4], [0.81, 4.87, 38.4], [7.1, 5.8, 36.27], [4.59, 4.87, 36.31], [3.28, 5.79, 34.2], [0.79, 4.89, 34.11], [7.02, 6.09, 32.2], [4.63, 4.78, 32.2], [1.67, 9.73, 48.44], [7.0, 8.6, 49.14], [5.83, 9.45, 46.94], [3.34, 8.5, 46.87], [7.09, 5.82, 44.74], [7.11, 8.51, 44.77], [5.83, 9.45, 42.65], [3.33, 8.5, 42.64], [2.05, 9.45, 40.52], [7.12, 8.5, 40.52], [5.83, 9.45, 38.4], [3.33, 8.5, 38.4], [2.05, 9.45, 36.29], [7.12, 8.49, 36.29], [5.85, 9.43, 34.17], [3.34, 8.49, 34.17], [1.7, 9.73, 32.59], [6.99, 8.72, 31.94]], "largest_force_eV_per_A": 0.044}, "notes_on_the_results": {"warnings": ["The calculated cell of GeSe differs in shape from its measured one by over 5%, so the fit and the strains may not be the real crystal's."]}, "run_times": ["structure search with the learned potential PET-MAD and D3 (134 atoms): 240 s on 16 vCPUs (AMD EPYC).", "r²SCAN+rVV10 potentials and edges of a bulk crystal in our DFT code, 2 runs (2 to 8 atoms): 4 to 7 s each on 16 vCPUs (AMD EPYC).", "HSE06 band edges of a bulk crystal in our DFT code, 2 runs (2 to 8 atoms): 10 to 26 s each on 16 vCPUs (AMD EPYC, Intel Xeon).", "r²SCAN+rVV10 relaxation of a slab in our DFT code, 3 runs (54 to 134 atoms): 39 to 281 s each on 16 vCPUs (AMD EPYC).", "r²SCAN+rVV10 single point of a slab in our DFT code, 3 runs (54 to 134 atoms): 41 to 285 s each on 16 vCPUs (AMD EPYC)."]}